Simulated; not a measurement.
{"formula": "Ce2NbWN6", "space_group": "P2_1/c", "property": "electric field gradients and quadrupole couplings", "method": {"name": "r²SCAN", "program": "dft", "known_error": "In our tests on 74 crystals, 83 quadrupole couplings of various elements lay typically 10% from the measured ones, and within 25% four times in five, though small ones can be far off."}, "notes": ["The gradients are for atoms at rest. Vzz is the tensor's principal value of largest size. A coupling is the size of eQVzz/h, for the isotope's tabulated quadrupole moment Q (Stone, IAEA, INDC(NDS)-0833, 2021). A site's number counts its element's sites in the structure's order.", "Spin–orbit coupling is left out, which can move the gradients at and beside Ce and W. In our tests it moved some heavy elements' by next to nothing, and Bi's in Bi₂Se₃ by over half.", "We haven't compared a gradient at W with measurement, so the known error doesn't cover it.", "The remaining notes are on the crystal's structure and ground state.", "r²SCAN leaves the 4f electron of trivalent Ce at the Fermi level, which can make an insulator a metal. A partly filled 4f shell has several states in r²SCAN, and a calculation can end in one that is up to 0.1 eV per atom above the lowest."], "caution": "Some of these results are doubtful; see the notes after them.", "structure": {"cell": {"a": 5.552, "b": 5.66, "c": 9.655, "beta": 125.05}, "sites": [["Ce", "4e", 0.2555, 0.0499, 0.7497], ["Nb", "2a", 0, 0, 0], ["W", "2d", 0.5, 0, 0.5], ["N", "4e", 0.1648, 0.0239, 0.2537], ["N", "4e", 0.2486, 0.6949, 0.046], ["N", "4e", 0.3526, 0.2027, 0.0468]], "relaxed_in": "r²SCAN", "starting_structure": "a calculated one from the Alexandria database"}, "values": {"sites": {"Ce": {"Vzz_1e21_V_per_m2": null}, "Nb": {"Vzz_1e21_V_per_m2": -3.1, "asymmetry": 0.58, "Vzz_axis": "at 36° to its shortest bond (to N)", "isotope": "93Nb", "quadrupole_coupling_size_MHz": 24.0, "highest_NQR_line_MHz": 3.88}, "W": {"Vzz_1e21_V_per_m2": -8.59, "asymmetry": 0.46}, "N1": {"Vzz_1e21_V_per_m2": -1.77, "asymmetry": 0.69, "isotope": "14N", "quadrupole_coupling_size_MHz": 0.876, "highest_NQR_line_MHz": 0.809}, "N2": {"Vzz_1e21_V_per_m2": 2.28, "asymmetry": 0.82, "isotope": "14N", "quadrupole_coupling_size_MHz": 1.13, "highest_NQR_line_MHz": 1.08}, "N3": {"Vzz_1e21_V_per_m2": 2.25, "asymmetry": 0.77, "isotope": "14N", "quadrupole_coupling_size_MHz": 1.11, "highest_NQR_line_MHz": 1.05}}}, "ground_state": {"method": "r²SCAN", "program": "dft", "energy_above_hull_meV_per_atom": 26, "magnetic_order": "none"}, "notes_on_the_results": {"notes": ["In 10²¹ V/m², Vzz comes out as −11.4 (asymmetry 0.60) at Ce. That isn't given as a value, since the f shell may be partly filled, and this calculation can't be relied on for which of its orbitals are filled.", "By Löwdin's projections, Nb's d orbitals hold 3.44 electrons, and dxy + dx²−y² − (dxz + dyz)/2 − dz² is −0.10, with z along the axis of Vzz. These counts move charge from anions to cations, so they compare only between sites with like neighbours, and to about 0.03 electron. A positive imbalance makes Vzz more positive, but uneven p orbitals, which aren't counted, often outweigh it.", "At W, N1, N2 and N3, a coarser mesh of k-points may change the gradient by up to a quarter, or by 0.04 × 10²¹ V/m² where it is small.", "Where the asymmetry is near 1, Vzz's sign and axis say little."]}, "run_times": {"this_property": ["r²SCAN single point with electric field gradients, 2 runs (20 atoms): 47 s (350 k-points) and 83 s (768 k-points) on 16 vCPUs (Intel Xeon).", "r²SCAN single point (20 atoms, 350 k-points): 53 s on 16 vCPUs (Intel Xeon).", "Together these used 49 vCPU-minutes."]}}